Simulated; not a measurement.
{"formula": "V6WMo5", "space_group": "Immm", "property": "Bader charges", "method": {"name": "r²SCAN, with Bader's analysis of the density", "program": "our DFT code", "known_error": "In our tests on over 100 crystals, our DFT code's and VASP's mean charges of an element differed by 0.01 e in the median, and by about 0.3 e at most, in perchlorates, where our DFT code's match a calculation with all the electrons."}, "notes": ["Sites are numbered by element in the order of the structure's list, and are given only where an element's atoms differ by 0.05 e or more.", "A Bader charge is not an oxidation state: in a salt it's usually smaller, and in an alloy it also counts how the atoms share the space.", "Our own script averages the atoms' charges, and gives any maximum of the density on a bond between two like atoms of a non-metal or metalloid to those atoms.", "Electrons between the atoms, as in an electride, count as an atom's unless the density has a maximum there.", "The values leave out spin–orbit coupling."], "values": {"mean_charges_e": {"V": 0.66, "W": -0.92, "Mo": -0.61}, "charges_of_unlike_sites_e": {"Mo1": -0.58, "Mo2": -0.58, "Mo3": -0.65}, "mean_basin_volumes_Å3": {"V": 10.6, "W": 19.4, "Mo": 17.7}}, "structure": {"cell": {"a": 4.324, "b": 6.126, "c": 12.966}, "sites": [["V", "4g", 0, 0.2512, 0], ["V", "8l", 0, 0.2494, 0.3329], ["W", "2b", 0, 0.5, 0.5], ["Mo", "2c", 0.5, 0.5, 0], ["Mo", "4i", 0, 0, 0.1658], ["Mo", "4j", 0.5, 0, 0.3331]], "relaxed_in": "r²SCAN", "starting_structure": "a calculated one from the Alexandria database"}, "ground_state": {"method": "r²SCAN", "program": "our DFT code", "energy_above_hull_meV_per_atom": 2, "magnetic_order": "none"}, "run_times": {"this_property": ["Our DFT code, r²SCAN single point with Bader charges (12 atoms, 540 k-points): 13 s on 16 vCPUs (AMD EPYC)."]}}